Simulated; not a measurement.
{"formula": "BiGa2AlO6", "space_group": "C2/c", "property": "spin–orbit splittings at the band edges", "method": {"name": "r²SCAN with spin–orbit coupling", "program": "dft", "known_error": "In our tests on 11 semiconductors with no atom heavier than tellurium, r²SCAN's split-off energies were typically 5% under the measured ones (in Carrier and Wei, arXiv:cond-mat/0403409), while its gaps are usually too narrow, and its spin splittings have had only one test against measurement (Sakano et al., arXiv:1205.3005)."}, "notes": ["The bands, and so the gap, were made self-consistent with spin–orbit coupling, with no atom moved.", "The crystal has an inversion, which with time reversal keeps every level twofold, so no band's spins are split.", "Coordinates of k are in the reciprocal axes of the conventional cell.", "The remaining notes are on the crystal's structure and ground state.", "With spin–orbit coupling a gap in r²SCAN is usually too narrow, so it needn't be nearer the real one than the gap without."], "values": {"r²SCAN_gap_without_the_coupling_eV": 3.47, "r²SCAN_gap_with_the_coupling_eV": 3.13, "valence_top_at": "zone-boundary point k = (1, 0, 0)", "conduction_bottom_at": "zone-boundary point k = (1, 0, 0)", "valence_spin_splitting_meV": 0, "valence_spin_splitting_coefficient_α_eV_Å": 0, "conduction_spin_splitting_meV": 0, "conduction_spin_splitting_coefficient_α_eV_Å": 0}, "structure": {"cell": {"a": 11.132, "b": 8.834, "c": 6.272, "beta": 118.82}, "sites": [["Bi", "4e", 0, 0.2172, 0.25], ["Ga", "8f", 0.2034, 0.4414, 0.1716], ["Al", "4e", 0, 0.8258, 0.25], ["O", "8f", 0.0979, 0.2777, 0.0137], ["O", "8f", 0.112, 0.0778, 0.6749], ["O", "8f", 0.1553, 0.417, 0.4237]], "relaxed_in": "r²SCAN", "starting_structure": "a calculated one from the Alexandria database"}, "ground_state": {"method": "r²SCAN", "program": "dft", "energy_above_hull_meV_per_atom": 117, "magnetic_order": "none"}, "notes_on_the_results": {"notes": ["Without the coupling, neither edge is a threefold level that lies clear of the other bands, so no split-off energy is given.", "The remaining notes are on the crystal's structure and ground state.", "Without spin–orbit coupling, a wide gap in r²SCAN of an oxide of Bi is typically within about 10% of the measured edge of absorption."]}, "run_times": {"this_property": ["r²SCAN+SOC single point with band energies (20 atoms, 36 k-points, with a search for the band edges over many further k-points): 15 s on 16 vCPUs (AMD EPYC)."]}}